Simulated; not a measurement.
{"formula": "Ag2Se", "space_group": "Fm-3m", "property": "Bader charges", "method": {"name": "r²SCAN, with Bader's analysis of the density", "program": "our DFT code", "known_error": "In our tests on over 100 crystals, our DFT code's and VASP's mean charges of an element differed by 0.01 e in the median, and by about 0.3 e at most, in perchlorates, where our DFT code's match a calculation with all the electrons."}, "notes": ["A Bader charge is not an oxidation state: in a salt it's usually smaller, and in an alloy it also counts how the atoms share the space.", "Our own script averages the atoms' charges, and gives any maximum of the density on a bond between two like atoms of a non-metal or metalloid to those atoms.", "Electrons between the atoms, as in an electride, count as an atom's unless the density has a maximum there.", "The remaining notes are on the crystal's structure and ground state.", "r²SCAN puts Cu's and Ag's filled d levels too high, so such a compound's gap is typically 0.6 to 1.1 eV too narrow, and can close."], "structure": {"cell": {"a": 6.392}, "sites": [["Ag", "8c", 0.25, 0.25, 0.25], ["Se", "4a", 0, 0, 0]], "relaxed_in": "r²SCAN", "starting_structure": "a calculated one from the Materials Project"}, "values": {"mean_charges_e": {"Ag": 0.32, "Se": -0.64}, "mean_basin_volumes_Å3": {"Ag": 20.9, "Se": 23.5}}, "ground_state": {"method": "r²SCAN", "program": "our DFT code", "energy_above_hull_meV_per_atom": 39, "magnetic_order": "none"}, "notes_on_the_results": {"notes": ["The remaining notes are on the crystal's structure and ground state.", "The crystal's relaxation began in space group I4/mmm with 3 atoms in the primitive cell, and ended within 0.03 Å of the higher symmetry of space group Fm-3m.", "The crystal lies 39 meV per atom above another structure of this formula, a measured one (COD 2230972) in space group P2_12_12_1."]}, "run_times": {"this_property": ["Our DFT code, r²SCAN single point with Bader charges (3 atoms, 15×15×15 k-mesh): 24 s on 4 vCPUs (Intel Xeon)."]}}